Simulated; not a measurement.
{"formula": "ScZnInGa", "space_group": "Pmmm", "property": "relaxed structure and formation energy", "method": {"name": "r²SCAN", "program": "dft", "known_error": "On alloys and other crystals with few anions or none in our tests, it missed measured formation enthalpies by 0.05 eV per atom and volumes by 1.5% on average. Its competing phases and elements may have used any of our builds. Put on one zero, their energies agreed within 0.13 meV per atom in nine of ten, but about one magnetic run in fifty ended in another state."}, "notes": ["A learned potential took the relaxation's first steps, and DFT finished it. No distortion of lower symmetry was looked for, except any that an order of spins or orbitals brings, so the crystal may be unstable against one.", "The hull is built from a list of measured and predicted phases of these elements, in the same method. Most of those were relaxed by a learned potential and then loosely by DFT, which in a few left the potential's cell as it was.", "In our tests the cohesive energies of 22 transition metals missed by 0.4 eV per atom on average, and a compound carries its elements' errors in proportion.", "The states at the Fermi level are averaged over about 0.1 eV.", "Our list of phases has no other structure of this formula, so none was compared."], "values": {"formation_energy_eV_per_atom": -0.427, "energy_above_hull_meV_per_atom": 36, "cohesive_energy_eV_per_atom": 3.11, "band_gap_eV": 0.0, "states_at_fermi_level_per_eV_per_atom": 0.29, "unenhanced_sommerfeld_coefficient_mJ_per_K2_per_mol_of_atoms": 0.68, "density_g_per_cm3": 6.65, "volume_Å3_per_atom": 18.39, "magnetic_order": "none", "dimensions_of_bonding": 3, "is_polar": false, "nearest_neighbours_Å": {"Sc–Ga": 2.93, "Zn–In": 2.93}, "neighbours": {"Sc": "4 Ga at 2.93 Å, 4 Zn at 2.97 Å and 4 In at 2.99 Å [cuboctahedron]", "Zn": "4 In at 2.93 Å, 4 Sc at 2.97 Å and 4 Ga at 2.99 Å [cuboctahedron]", "In": "4 Zn at 2.93 Å, 4 Ga at 2.97 Å and 4 Sc at 2.99 Å [cuboctahedron]", "Ga": "4 Sc at 2.93 Å, 4 In at 2.97 Å and 4 Zn at 2.99 Å [cuboctahedron]"}, "lowest_mixture_of_other_formulas": [{"formula": "ScZnGa", "space_group": "P6_3mc", "share_of_atoms": 0.75, "formation_energy_eV_per_atom": -0.617, "structure_is_from": "our own calculations"}, {"formula": "In", "share_of_atoms": 0.25}], "energy_above_that_mixture_meV_per_atom": 36}, "structure": {"cell": {"a": 4.123, "b": 4.163, "c": 4.287}, "sites": [["Sc", "1a", 0, 0, 0], ["Zn", "1d", 0.5, 0, 0.5], ["In", "1g", 0, 0.5, 0.5], ["Ga", "1f", 0.5, 0.5, 0]], "relaxed_in": "r²SCAN", "before_relaxation": {"source": "a calculated one from the Alexandria database", "space_group": "Pmmm", "cell": {"a": 4.153, "b": 4.2, "c": 4.332}, "sites": [["Sc", "1a", 0, 0, 0], ["Zn", "1d", 0.5, 0, 0.5], ["In", "1g", 0, 0.5, 0.5], ["Ga", "1f", 0.5, 0.5, 0]]}}, "notes_on_the_results": {"notes": ["The formation energy is relative to hcp Sc (ferromagnetic in r²SCAN, unlike the real metal; the moments lower that metal by about 40 meV per Sc atom), hcp Zn, tetragonal In and α-Ga.", "No lower state came from starting with parallel or opposed spins."]}, "run_times": {"relaxation_and_ground_state": ["The learned potential PET-MAD, first guess at the structure, which DFT may not use (4 atoms): 15 s on 4 vCPUs (AMD EPYC).", "r²SCAN single point, 9 runs: from 6 s (4 atoms, 432 k-points, light settings) to 13 s (8 atoms, 216 k-points, spin-polarised, light settings) on 4 vCPUs (AMD EPYC), summing to 91 s.", "r²SCAN relaxation (4 atoms, 490 k-points, 5 steps): 11 s on 4 vCPUs (AMD EPYC).", "r²SCAN relaxation (4 atoms, 2,904 k-points, 5 steps): 17 s on 16 vCPUs (AMD EPYC).", "r²SCAN single point with band energies (4 atoms, 588 k-points, bands at 462 k-points): 13 s on 4 vCPUs (AMD EPYC).", "Together these used 13 vCPU-minutes."]}}